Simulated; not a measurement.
{"formula": "Tb3InS6", "space_group": "Pnnm", "property": "surface energy and band edges", "of": {"face": "(1 0 0)", "termination": "S, with half a plane of Tb at 0.94 Å, TbS at 1.72 Å and 2 S at 2.79 Å beneath it as cut"}, "method": {"name": "r²SCAN on a slab, with HSE06 for the band edges that are marked so", "program": "our DFT code", "known_error": "In our tests on ten faces, ionisation energies were on average 0.4 eV off in HSE06 and 0.8 in r²SCAN, and up to 1.1 and 1.7 too low (MgO), and seven faces' affinities 0.3 and 0.4 eV off on average, and up to 0.9 and 1.2; the surface energy is untested."}, "notes": ["The cut isn't flat, but goes round some atoms.", "The cut breaks 18.9 Tb–S (2.73 to 3.12 Å) bonds per nm², for the two new faces together.", "The band edges leave out the 4f levels of Tb, which may really lie in the gap and set the ionisation energy or the affinity.", "The slab is bare and stoichiometric. A learned potential (PET-OMat) chose its cut and starting positions, from which r²SCAN relaxed it, with its middle held. A reconstruction may have been missed.", "The remaining notes are on the crystal's structure and ground state.", "Tb is calculated as trivalent, with its 4f electrons held in the core, so their moment and levels are left out. Its PAW file is pslibrary's, regenerated with an added f projector that was set by agreement with VASP.", "The gap in r²SCAN is typically 20 to 30% too narrow, by our tests."], "structure": {"cell": {"a": 13.525, "b": 16.493, "c": 3.856}, "sites": [["Tb", "4g", 0.2489, 0.1068, 0], ["Tb", "4g", 0.3106, 0.8539, 0], ["Tb", "4g", 0.4606, 0.2759, 0], ["In", "2a", 0, 0, 0], ["In", "2c", 0, 0.5, 0], ["S", "4g", 0.1122, 0.2536, 0], ["S", "4g", 0.1118, 0.8829, 0], ["S", "4g", 0.182, 0.7132, 0], ["S", "4g", 0.1917, 0.4796, 0], ["S", "4g", 0.4041, 0.5859, 0], ["S", "4g", 0.4798, 0.1046, 0]], "relaxed_in": "r²SCAN", "starting_structure": "a calculated one from the Materials Project", "slab": {"atoms": 80, "thickness_A": 27.1, "surface_cell": {"a": 3.86, "b": 16.49, "gamma": 90.0}}}, "values": {"surface_energy_J_per_m2": 0.58, "ionisation_energy_eV": 5.85, "electron_affinity_eV": 4.54, "ionisation_energy_hse06_eV": 6.17, "electron_affinity_hse06_eV": 4.39, "gap_at_face_eV": 1.31, "tensile_surface_stress_averaged_over_directions_N_per_m": 0.0, "outer_atoms_move_out_from_slab_middle_A": {"S": -0.07}}, "ground_state": {"method": "r²SCAN", "program": "our DFT code", "energy_above_hull_meV_per_atom": 0, "magnetic_order_without_4f_moments": "none"}, "notes_on_the_results": {"notes": ["The remaining notes are on the crystal's structure and ground state.", "The crystal's relaxation began in space group P2_12_12 with 40 atoms in the primitive cell, and ended within 0.03 Å of the higher symmetry of space group Pnnm."]}, "run_times": {"this_property": ["The learned potential PET-OMat, first guess at the structure, which DFT may not use (40 atoms): 9 s on 4 vCPUs (AMD EPYC).", "The learned potential PET-OMat, screening and relaxations of candidate slabs, 4 runs: from 2.2 min (at most 200 atoms, 1 face) to 9.2 min (at most 128 atoms, 10 faces) on 16 vCPUs, summing to 17 min.", "Our DFT code, r²SCAN relaxation in a fixed cell, 8 runs (cell with vacuum): from 17 s (40 atoms, 5 k-points, 5 steps) to 8.4 min (160 atoms, 6 k-points, 5 steps) on 16 vCPUs, summing to 18 min.", "Our DFT code, r²SCAN single point, 21 runs: from 14 s (40 atoms, 10 k-points, cell with vacuum) to 10 min (80 atoms, 45 k-points, cell with vacuum) on 16 vCPUs, summing to 38 min.", "Our DFT code, r²SCAN single point, 2 runs (40 atoms): 61 s (4 k-points, cell with vacuum) and 76 s (18 k-points) on 4 vCPUs (Intel Xeon).", "Our DFT code, r²SCAN single point with band energies, 5 runs: from 14 s (40 atoms, 24 k-points, bands at 1 k-point) to 7.7 min (160 atoms, 12 k-points, bands at 14 k-points, cell with vacuum) on 16 vCPUs, summing to 16 min.", "Our DFT code, r²SCAN single point with band energies (40 atoms, 10 k-points, bands at 1 k-point): 44 s on 4 vCPUs (Intel Xeon).", "Our DFT code, HSE06 single point with band energies (40 atoms, 10 k-points, bands at 2 k-points): 4.7 min on 32 vCPUs (Intel Xeon).", "Our DFT code, HSE06 single point, 3 runs (40 atoms, cell with vacuum): from 9.8 min (4 k-points) to 20 min (5 k-points) on 16 vCPUs, summing to 50 min.", "Our DFT code, HSE06 single point (80 atoms, 6 k-points, cell with vacuum): 2.7 h on 32 vCPUs (Intel Xeon).", "Together these used 126 vCPU-hours.", "These runs were for 5 cuts of its faces together."]}}